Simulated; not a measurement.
{"formula": "La4SeBr5", "space_group": "C2/m", "property": "orbital make-up of the electronic states", "method": {"name": "r²SCAN+rVV10, with Löwdin's projections of the states", "program": "our DFT code", "known_error": "In our tests on 61 crystals, our DFT code and VASP agreed within 0.05 eV on a centre and 1 point on a share nine times in ten, but another choice of orbitals often changes a share by 10 to 60% of itself, and typically moves a centre by 0.1 eV, or by 0.3 for an early metal's d and 0.7 for a metal's p."}, "notes": ["Our DFT code projects the states on free atoms' orbitals, made orthogonal by Löwdin's method, and our own script averages over energy, so counts and shares are approximate.", "A shell's centre is the mean energy of the middle 80% of its filled states, over all its element's atoms, and its marks are the means around their 10% and 90% points. Its count includes its share of the bonds, so a formally empty shell has one too.", "Energies are from the Fermi level, and states are counted down to −12 eV, or −17 for La 5d, Se 4p and Br 4p. A shell may have gaps between its marks, so its centre is a mean and needn't be a level. Weight in a distant band can pull a mark far out, and the centre too.", "Densities of states are of both spins, and are converged to about 5%, except beside narrow peaks and in dips. Those at the Fermi level are averaged over about 0.1 eV, so beside a steep edge they take in its tail.", "The rest of the states lies in shells that aren't named, such as most elements' outer s, or in no orbital, as between the atoms. Most metals' empty p shells aren't projected on, so their neighbours' counts and shares take in part of that weight.", "The d shell of La is wide enough to take in part of the neighbours' states, so its weight in the filled states and at the Fermi level can be too high.", "The f shell of La is empty in the free atom, so its count is mixed in from other states, and its weight in the filled states and at the Fermi level depends much on the projection.", "These states are calculated without spin–orbit coupling, which would split Br 4p and Se 4p."], "values": {"filled_shells": {"La 5d": {"electrons_per_atom": 2.1, "centre_eV": -3.1, "lower_mark_eV": -7.0, "upper_mark_eV": -0.3}, "La 4f": {"electrons_per_atom": 0.2, "centre_eV": -2.61, "lower_mark_eV": -5.6, "upper_mark_eV": -0.2}, "Se 4p": {"electrons_per_atom": 4.1, "centre_eV": -4.76, "lower_mark_eV": -5.6, "upper_mark_eV": -4.6}, "Br 4p": {"electrons_per_atom": 5.3, "centre_eV": -5.5, "lower_mark_eV": -6.3, "upper_mark_eV": -4.7}}, "states_at_the_fermi_level_per_eV_per_atom": 0.26, "mean_states_per_eV_per_atom_in_ranges_from_the_fermi_level": {"−1.5 to 0 eV": 0.33, "−0.3 to 0 eV": 0.36, "0 to 0.3 eV": 0.43, "0 to 1.5 eV": 2.29}, "shares_at_the_fermi_level_percent": {"La 5d": 73, "La 4f": 16, "Br 4p": 4, "Se 4p": 1, "the rest": 6}, "states_at_the_fermi_level_per_eV_per_atom_of_its_element": {"La 5d": 0.47, "La 4f": 0.1, "Se 4p": 0.019, "Br 4p": 0.02}}, "structure": {"cell": {"a": 18.689, "b": 4.138, "c": 8.713, "beta": 105.9}, "sites": [["La", "4i", 0.1583, 0, 0.0824], ["La", "4i", 0.5019, 0, 0.2319], ["Se", "2a", 0, 0, 0], ["Br", "2c", 0, 0, 0.5], ["Br", "4i", 0.3311, 0, 0.1831], ["Br", "4i", 0.3287, 0, 0.6519]], "relaxed_in": "r²SCAN+rVV10", "starting_structure": "a calculated one from the Alexandria database"}, "ground_state": {"method": "r²SCAN+rVV10", "program": "our DFT code", "energy_above_hull_meV_per_atom": 27, "magnetic_order": "none"}, "notes_on_the_results": {"notes": ["Within 1.5 eV of the Fermi level the density of states, per eV and atom and averaged over about 0.1 eV, is highest (9.51) at the upper end of that range. Within 1.5 eV of the Fermi level it is lowest (0.077) at the lower end of that range."]}, "run_times": {"this_property": ["Our DFT code, r²SCAN+rVV10 single point with density of states (10 atoms, 405 k-points, 2,048-point k-mesh for the density of states): 2.2 min on 16 vCPUs (Intel Xeon)."]}}